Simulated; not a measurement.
{"formula": "TlCl4", "space_group": "C2/m", "property": "refractive index and optical absorption", "method": {"name": "r²SCAN+rVV10 by independent particles, moved to HSE06's gap, without excitons, local fields, phonons or spin–orbit coupling", "program": "dft", "known_error": "In our tests on 54 crystals with direct gaps over 1.2 eV, it missed the refractive index measured below the gap by 3% on average, while Abbe numbers were about a quarter too high, and absorption near the edge was often only half the measured."}, "notes": ["Local fields would lower the index and the absorption most for light polarised perpendicular to its layers. In our tests on four layered semiconductors, that index less the one within the layers was 0.2 to 0.6 too high, so a large birefringence may be half the real one, and a small one many times too small or of the wrong sign. If p, d or f levels of Tl form a band edge, spin–orbit coupling mixes them, which can brighten a weak or forbidden transition, though not one that parity forbids, and can shrink the spread between polarisations.", "The onsets share the error of HSE06's gap. In our tests on 150 semiconductors to which it gave 1 to 4 eV, HSE06 missed the measured gap by 0.3 eV on average, and was up to about 1 eV too narrow in ionic ones.", "The remaining notes are on the crystal's structure and ground state.", "The gap of a halide in r²SCAN+rVV10 is typically 25 to 35% too narrow, by our tests."], "values": {"refractive_index_at_long_wavelengths": 1.82, "electronic_permittivity": 3.32, "refractive_index_at_589_nm": 1.88, "refractive_index_at_589_nm_by_polarisation": {"at 25° from c": 1.85, "along b": 1.86, "at 13° from a": 1.94}, "birefringence_at_long_wavelengths": 0.084, "birefringence_at_589_nm": 0.088, "abbe_number": 16, "onset_of_direct_absorption_at_1_per_μm_eV": 3.18, "onset_above_band_gap_eV": 0.19, "onset_of_direct_absorption_at_10_per_μm_eV": 3.37, "direct_absorption_at_589_nm_per_μm": 0, "efficiency_of_an_ideal_solar_cell_0.5_μm_thick_by_direct_absorption_percent": 1.9}, "structure": {"cell": {"a": 6.583, "b": 11.387, "c": 8.793, "beta": 102.04}, "sites": [["Tl", "4g", 0, 0.1673, 0], ["Cl", "4i", 0.1059, 0, 0.8288], ["Cl", "4i", 0.3517, 0, 0.5085], ["Cl", "8j", 0.1277, 0.3239, 0.8256]], "relaxed_in": "r²SCAN+rVV10", "starting_structure": "a calculated one from the Open Quantum Materials Database"}, "ground_state": {"method": "r²SCAN+rVV10", "program": "dft", "energy_above_hull_meV_per_atom": 37, "magnetic_order": "none"}, "notes_on_the_results": {"notes": ["Every transition is moved up by 0.90 eV, which makes the least direct gap 3.11 eV, as in HSE06. The band gap in HSE06 is 3.00 eV, and without phonons nothing is absorbed between the two.", "The transition across r²SCAN+rVV10's least direct gap, at Γ, is forbidden or nearly so: its Kane energy 2|p|²/m is under 0.01 eV. The first transition at that point whose mean Kane energy is 1 eV or more lies 1.11 eV higher.", "Some polarisation reaches 1 per μm at 3.14 eV, and at 3.26 eV all of them do, a spread of 0.12 eV. The first polarisation lies at 31° from c and the last along b, 90° apart.", "Up to 10 eV, the mean ε₂, smoothed by 0.1 eV, has 5 peaks, of which the lowest in energy and the most prominent are 0.82 at 3.3 eV, 2.7 at 4.5 eV, 4.4 at 5.6 eV and 6.2 at 9.1 eV.", "Sunlight (AM1.5G) offers 1.9 mA/cm² above the band gap of 3.00 eV, of which a film 500 nm thick on a mirror, with no reflection at its front, absorbs 0.8 by direct transitions. With only the radiative loss of a perfect absorber with that gap, a film's efficiency would be 1.9%."]}, "run_times": {"this_property": ["HSE06 single point with band energies (10 atoms, 30 k-points, bands at 5 k-points): 22 s on 16 vCPUs (Intel Xeon).", "r²SCAN+rVV10 single point with independent-particle optics (10 atoms, 63 k-points, 98 bands, k·p interpolation between the k-points): 81 s on 4 vCPUs (Intel Xeon).", "r²SCAN+rVV10 single point with independent-particle optics (10 atoms, 63 k-points, 1 k-point for the optics, 20 empty bands): 44 s on 4 vCPUs (Intel Xeon).", "Together these used 14 vCPU-minutes."]}}